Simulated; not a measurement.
{"formula": "La3YGa4", "space_group": "P4/mmm", "property": "Bader charges", "method": {"name": "r²SCAN, with Bader's analysis of the density", "program": "our DFT code", "known_error": "In our tests on over 100 crystals, our DFT code's and VASP's mean charges of an element differed by 0.01 e in the median, and by about 0.3 e at most, in perchlorates, where our DFT code's match a calculation with all the electrons."}, "notes": ["Sites are numbered by element in the order of the structure's list, and are given only where an element's atoms differ by 0.05 e or more.", "A Bader charge is not an oxidation state: in a salt it's usually smaller, and in an alloy it also counts how the atoms share the space.", "Our own script averages the atoms' charges, and gives any maximum of the density on a bond between two like atoms of a non-metal or metalloid to those atoms.", "Electrons between the atoms, as in an electride, count as an atom's unless the density has a maximum there."], "structure": {"cell": {"a": 3.707, "c": 14.997}, "sites": [["La", "1a", 0, 0, 0], ["La", "2g", 0, 0, 0.2575], ["Y", "1b", 0, 0, 0.5], ["Ga", "2h", 0.5, 0.5, 0.1292], ["Ga", "2h", 0.5, 0.5, 0.3916]], "relaxed_in": "r²SCAN", "starting_structure": "a calculated one from the Alexandria database"}, "values": {"mean_charges_e": {"La": 1.19, "Y": 1.48, "Ga": -1.26}, "charges_of_unlike_sites_e": {"Ga1": -1.21, "Ga2": -1.31}, "mean_basin_volumes_Å3": {"La": 24.7, "Y": 17.3, "Ga": 28.6}}, "ground_state": {"method": "r²SCAN", "program": "our DFT code", "energy_above_hull_meV_per_atom": 75, "magnetic_order": "none"}, "run_times": {"this_property": ["Our DFT code, r²SCAN single point with Bader charges (8 atoms, 484 k-points): 25 s on 4 vCPUs (AMD EPYC)."]}}